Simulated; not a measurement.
{"formula": "BaSr2CdBr8", "space_group": "P2/m", "property": "refractive index and optical absorption", "method": {"name": "r²SCAN+rVV10 by independent particles, moved to HSE06's gap, without excitons, local fields, phonons or spin–orbit coupling", "program": "dft", "known_error": "In our tests on 54 crystals with direct gaps over 1.2 eV, it missed the refractive index measured below the gap by 3% on average, while Abbe numbers were about a quarter too high, and absorption near the edge was often only half the measured."}, "notes": ["The onsets rest on HSE06's gap, which is too narrow in such halides, and leave out excitons, which lower a real edge and so take back part of that error. In our tests on five, that gap lay from 1.5 eV under the measured edge of absorption to 0.3 above it.", "The remaining notes are on the crystal's structure and ground state.", "The gap of a halide in r²SCAN+rVV10 is typically 25 to 35% too narrow, by our tests."], "caution": "Some of these results are doubtful; see the notes after them.", "values": {"refractive_index_at_long_wavelengths": 1.78, "electronic_permittivity": 3.18, "refractive_index_at_589_nm": 1.82, "refractive_index_at_589_nm_by_polarisation": {"at 24° from c": 1.81, "at 24° from a": 1.81, "along b": 1.84}, "birefringence_at_long_wavelengths": 0.026, "birefringence_at_589_nm": 0.027, "abbe_number": 31, "onset_of_direct_absorption_at_1_per_μm_eV": 4.56, "onset_above_band_gap_eV": 0.16, "onset_of_direct_absorption_at_10_per_μm_eV": 5.18, "direct_absorption_at_589_nm_per_μm": 0, "efficiency_of_an_ideal_solar_cell_0.5_μm_thick_by_direct_absorption_percent": 0.0}, "structure": {"cell": {"a": 6.811, "b": 9.145, "c": 6.926, "beta": 90.08}, "sites": [["Ba", "1a", 0, 0, 0], ["Sr", "2l", 0.5, 0.2627, 0.5], ["Cd", "1b", 0, 0.5, 0], ["Br", "2m", 0.2558, 0, 0.62], ["Br", "2n", 0.2345, 0.5, 0.6623], ["Br", "4o", 0.2433, 0.2811, 0.141]], "relaxed_in": "r²SCAN+rVV10", "starting_structure": "a calculated one from the Alexandria database"}, "ground_state": {"method": "r²SCAN+rVV10", "program": "dft", "energy_above_hull_meV_per_atom": 89, "magnetic_order": "none"}, "notes_on_the_results": {"notes": ["Every transition is moved up by 0.69 eV, which makes the least direct gap 4.40 eV, as in HSE06. That is also its band gap.", "The transition across r²SCAN+rVV10's least direct gap, at Γ, is weak: its Kane energy 2|p|²/m is 0.80 eV, as a mean over polarisations. The first transition at that point whose mean Kane energy is 1 eV or more lies 0.17 eV higher.", "Some polarisation reaches 1 per μm at 4.43 eV, and at 4.87 eV all of them do, a spread of 0.45 eV. The first polarisation lies at 19° from c and the last along b, 90° apart.", "Up to 11 eV, the mean ε₂, smoothed by 0.1 eV, has peaks of 0.95 at 5.4 eV and 5.3 at 8.0 eV.", "Spin–orbit coupling, which is left out, narrows the band gap by 0.09 eV, and may move the onsets by as much."]}, "run_times": {"this_property": ["HSE06 single point with band energies (12 atoms, 16 k-points, bands at 5 k-points): 18 s on 16 vCPUs (Intel Xeon).", "r²SCAN+rVV10 single point with independent-particle optics (12 atoms, 36 k-points, 18-point k-mesh for the optics, 142 bands, k·p interpolation between the k-points): 2.4 min on 4 vCPUs (Intel Xeon).", "r²SCAN+rVV10 single point with independent-particle optics (12 atoms, 36 k-points, 1 k-point for the optics, 50 empty bands): 84 s on 4 vCPUs (Intel Xeon).", "Together these used 20 vCPU-minutes."]}}